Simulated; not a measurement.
{"formula": "La2HfZrP4", "space_group": "P2/m", "property": "relaxed structure and formation energy", "method": {"name": "r²SCAN", "program": "dft", "known_error": "On compounds other than oxides and halides in our tests, it missed measured formation enthalpies by 0.06 eV per atom and volumes by 1.6% on average. Its competing phases and elements may have used any of our builds. Put on one zero, their energies agreed within 0.13 meV per atom in nine of ten, but about one magnetic run in fifty ended in another state."}, "notes": ["A learned potential took the relaxation's first steps, and DFT finished it. No distortion of lower symmetry was looked for, except any that an order of spins or orbitals brings, so the crystal may be unstable against one.", "The values with spin–orbit coupling rest on a further run, with no atom moved. All the others leave it out.", "The hull is built from a list of measured and predicted phases of these elements, in the same method. Most of those were relaxed by a learned potential and then loosely by DFT, which in a few left the potential's cell as it was.", "In our tests the cohesive energies of 22 transition metals missed by 0.4 eV per atom on average, and a compound carries its elements' errors in proportion.", "The states at the Fermi level are averaged over about 0.1 eV.", "A label such as La1 counts that element's sites, in the structure's order.", "Our list of phases has no other structure of this formula, so none was compared."], "structure": {"cell": {"a": 6.822, "b": 3.938, "c": 7.01, "beta": 108.93}, "sites": [["La", "1a", 0, 0, 0], ["La", "1e", 0.5, 0.5, 0], ["Hf", "1f", 0, 0.5, 0.5], ["Zr", "1g", 0.5, 0, 0.5], ["P", "2m", 0.2364, 0, 0.716], ["P", "2n", 0.2587, 0.5, 0.2828]], "relaxed_in": "r²SCAN", "before_relaxation": {"source": "a calculated one from the Alexandria database", "space_group": "P2/m", "cell": {"a": 6.812, "b": 3.938, "c": 7, "beta": 109.05}, "sites": [["La", "1a", 0, 0, 0], ["La", "1e", 0.5, 0.5, 0], ["Hf", "1f", 0, 0.5, 0.5], ["Zr", "1g", 0.5, 0, 0.5], ["P", "2m", 0.2368, 0, 0.717], ["P", "2n", 0.2581, 0.5, 0.2813]]}}, "values": {"formation_energy_eV_per_atom": -1.631, "energy_above_hull_meV_per_atom": 31, "cohesive_energy_eV_per_atom": 5.81, "band_gap_eV": 0.0, "states_at_fermi_level_per_eV_per_atom": 0.38, "unenhanced_sommerfeld_coefficient_mJ_per_K2_per_mol_of_atoms": 0.89, "density_g_per_cm3": 6.26, "volume_Å3_per_atom": 22.27, "magnetic_order": "none", "formation_energy_with_spin_orbit_eV_per_atom": -1.63, "band_gap_with_spin_orbit_eV": 0.0, "states_at_fermi_level_with_spin_orbit_per_eV_per_atom": 0.38, "dimensions_of_bonding": 3, "is_polar": false, "nearest_neighbours_Å": {"Hf–P": 2.68, "Zr–P": 2.7, "La–P": 2.94}, "neighbours": {"La1": "6 P at 2.94 Å and 6 La at 3.94 Å [LaP₆ octahedron, angles 83 to 97°]", "La2": "6 P at 2.96 Å and 6 La at 3.94 Å [LaP₆ octahedron, angles 83 to 97°]", "Hf": "6 P at 2.68 Å [HfP₆ octahedron, angles 85 to 95°]", "Zr": "6 P at 2.70 Å [ZrP₆ octahedron, angles 85 to 95°]", "P1": "2 Hf at 2.68 Å, 1 Zr at 2.70 Å and 3 La (1 at 2.94 and 2 at 2.96 Å)", "P2": "1 Hf at 2.68 Å, 2 Zr at 2.70 Å and 3 La (2 at 2.94 and 1 at 2.96 Å)"}, "shortest_distances_of_other_pairs_Å": {"Hf–Hf": 3.94, "Zr–Zr": 3.94, "Hf–Zr": 3.94}, "lowest_mixture_of_other_formulas": [{"formula": "LaP", "space_group": "Fm-3m", "share_of_atoms": 0.5, "formation_energy_eV_per_atom": -1.823, "structure_is_from": "the Materials Project"}, {"formula": "HfZrP2", "space_group": "P6_3mc", "share_of_atoms": 0.5, "formation_energy_eV_per_atom": -1.501, "structure_is_from": "OQMD"}], "energy_above_that_mixture_meV_per_atom": 31}, "notes_on_the_results": {"notes": ["Through its 6 P, La1 shares edges with 6 La, 4 Hf and 2 Zr, and corners with 6 Zr. Through its 6 P, La2 shares edges with 6 La, 2 Hf and 4 Zr, and corners with 6 Hf. Through its 6 P, Hf shares edges with 6 La, 2 Hf and 4 Zr, and corners with 6 La. Through its 6 P, Zr shares edges with 6 La, 4 Hf and 2 Zr, and corners with 6 La.", "The formation energy is relative to double hcp La, hcp Hf, ω-Zr (lower in r²SCAN than its usual form) and black P (measured enthalpies usually start from red P or else from white P, which lies higher).", "No lower state came from starting with parallel or opposed spins."]}, "run_times": {"relaxation_and_ground_state": ["The learned potential PET-MAD, first guess at the structure, which DFT may not use (8 atoms): 19 s on 4 vCPUs (AMD EPYC).", "r²SCAN single point, 8 runs (8 atoms): from 10 s (240 k-points, light settings) to 28 s (200 k-points, spin-polarised, light settings) on 4 vCPUs (AMD EPYC), summing to 2.1 min.", "r²SCAN single point, 5 runs: from 11 s (8 atoms, 490 k-points) to 19 s (16 atoms, 120 k-points, spin-polarised, light settings) on 16 vCPUs (AMD EPYC), summing to 80 s.", "r²SCAN relaxation (8 atoms, 240 k-points, 4 steps): 11 s on 16 vCPUs (AMD EPYC).", "r²SCAN single point with band energies (8 atoms, 250 k-points, bands at 354 k-points): 13 s on 16 vCPUs (AMD EPYC).", "r²SCAN single point with density of states (8 atoms, 96 k-points, 768-point k-mesh for the density of states): 10 s on 16 vCPUs (AMD EPYC).", "r²SCAN+SOC single point with density of states (8 atoms, 96 k-points, 768-point k-mesh for the density of states): 33 s on 16 vCPUs (AMD EPYC).", "Together these used 49 vCPU-minutes."]}}